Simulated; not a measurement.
{"film": "amorphous In–Ga oxide (In:Ga = 3:1)", "defect": "one added H", "method": "Plane-wave PAW DFT in VASP 6.6.1, with the potentials In_d, Ga_d_GW, Zn, O and H, at 450 eV, in a periodic amorphous cell of about 72 metal atoms, made self-consistent at the one k-point (¼, ¼, ¼). Each run begins with a rough one in PBEsol, which in a charged cell gives a BRMIX warning, as it starts from neutral atoms. Every run is a single point at a structure that r²SCAN relaxed in our DFT code, in a cell that a learned potential had quenched. A defect's structure is a minimum from a search about one site. It needn't be the lowest there, nor its charge the stable one. The cell has one defect for about 100 O, and a uniform background cancels any charge. Its O are matched to the perfect film's by the least movement, which also names any vacant site, and a distance from the defect is from the nearest of that site and its H. r²SCAN and LAK are meta-GGAs, and HSE06 is a screened hybrid. A quadrupole coupling, as NMR sees it, is C_Q = eQV_zz/h, where V_zz is the largest principal value in size of the electric field gradient at the nucleus, with the atoms at rest and no spin. η is that tensor's asymmetry, from 0 to 1, and near 1 the sign of C_Q means little. Q is 2.85783 for ²H, −25.58 for ¹⁷O, 772 for ¹¹⁵In, 107 for ⁷¹Ga and 122 for ⁶⁷Zn, in mb (Pyykkö, Mol. Phys. 116, 1328, 2018), the last good to 8%. The cores are frozen, so their polarisation is left out. The atoms described are any H, any hydroxyl's O, the nearest metal to any H on metal and, where electrons are trapped, the nearby metal or pair of metals whose spheres gain most s electrons in r²SCAN. Beside an H, those must also match the metals that hold the electrons in our DFT code. If that leaves no O or no metal, the most changed one is added, which is that within 4 Å whose 1s level the defect moves most, up or down. In, Ga and Zn count as bonded to O within 2.65, 2.35 and 2.5 Å, and to H within 2.45, 2.2 and 2.25, and H to O within 1.3.", "film's_making": "The film is modelled by 8 cubic, periodic and stoichiometric cells of 180 atoms, with no surface and no hydrogen of their own. A learned potential cooled each from a melt, at 10 K/ps from 1,900 to 700 K, at no pressure. r²SCAN relaxed the cells to zero pressure, though a cube keeps a shear stress of about 1 GPa, and aged them: it put a vacancy (neutral, and +2) or a proton at each O, or a hydride beside each metal atom, relaxed, undid that and relaxed again, and kept any form that was over 0.04 eV lower with no O–O or metal–metal bond. A wider search can still find lower ones. A sputtered or ALD film isn't made so, and its structure may differ.", "known_errors": "Against PySCF's r²SCAN with all electrons in 11 small molecules, the gradients at In, Ga and Zn were on average 10 to 12% too small with the usual potentials, and 2 to 4% with semicore ones, which free the next s and p shells. With either they were about 4% too small at O, and 3% too large at H. In four cells of amorphous InGaZnO₄, semicore potentials raised In's by 10%, Ga's by 9% and Zn's by 4%. No value here is corrected for that. In five defects' cells with the usual potentials, a cutoff of 600 eV or four k-points moved an element's in r²SCAN by under 1% on average. No larger cell was tried, and no second code has repeated a film.", "lab_check": "Against seven measured couplings of Zn, Ga and O in crystalline oxides and hydroxides, r²SCAN's median miss was 20%, which misses our bar of 15%, LAK's 20% and HSE06's 18%. r²SCAN's were 20 to 26% too small at three Ga, 43% at the one Zn, and up to 17% too large at three O. With semicore potentials, which we tried afterwards, its median miss was 18%. We found none at In or H, or in a film.", "series": "Quadrupole couplings: added H atoms in amorphous In–Ga oxide (In:Ga = 3:1)", "cell": {"name": "cell 6, site 172", "atoms_with_no_defect": "In54 Ga18 O108", "side_Å": 13.28, "film's_density_g/cm³": 6.51}, "charge": "−1", "hydrogen_is": "a hydroxyl", "atoms_within_4_Å_of_the_defect_or_described_below,_by_their_numbers_in_this_cell,_xyz_in_Å": "H 180: 0.00 0.00 0.00; O 105: -0.39 0.70 -0.54; O 172: -1.29 -0.98 1.48; O 113: 0.15 -2.08 -1.11; Ga 63: -2.33 0.31 0.49; In 22: -0.96 -0.48 -2.40; In 41: 2.04 1.02 1.41; In 48: 2.15 -1.13 -1.38; O 127: 2.50 1.01 -0.73; O 118: -2.47 -0.94 -0.96; O 103: 2.49 -1.15 0.73; In 5: 0.95 2.30 -1.41; In 11: -1.44 -2.60 0.09; O 91: -1.75 1.66 1.84; In 17: -0.32 0.40 3.09; O 133: 0.98 -0.43 -3.08; O 104: 1.40 3.00 0.63; In 13: 1.64 -2.12 2.37; In 39: -0.67 3.33 1.12; O 164: -0.81 3.34 -1.05; O 124: -1.44 1.57 -3.02; O 74: -3.31 1.64 -0.47; Ga 67: -2.34 2.60 -1.77", "about_this_form": ["Its H is bonded as at charge +1, and metals nearby trap the two further electrons. Except in Ga-rich films with no In, such forms nearly always lie over their site's form at +1 in HSE06, even with the Fermi level at the conduction edge.", "The film doesn't go back once this defect is undone, so its changes include a lasting rearrangement."], "nuclei": [{"nucleus": "²H of atom 180", "is": "a hydroxyl's H", "neighbours_(and_how_many_O_each_metal_has)": "nearest O at 0.969 and 2.19 Å; its O has Ga at 2.24 Å (6 O), In at 2.26 Å (5 O), In at 2.28 Å (6 O)", "C_Q_MHz": {"r²SCAN": 0.286, "LAK": 0.285, "HSE06": 0.288}, "η": {"r²SCAN": 0.03, "LAK": 0.03, "HSE06": 0.03}}, {"nucleus": "¹⁷O of atom 105", "is": "a hydroxyl's O", "neighbours_(and_how_many_O_each_metal_has)": "Ga at 2.24 Å (6 O), In at 2.26 Å (5 O), In at 2.28 Å (6 O); H at 0.969 Å", "from_the_defect_Å": 0.97, "in_the_perfect_film": "In at 2.00 Å (5 O), In at 2.01 Å (6 O), In at 2.13 Å (6 O)", "moved_from_there_Å": 2.9, "in_the_perfect_film_in_r²SCAN": {"C_Q_MHz": 4.92, "η": 0.61}, "C_Q_MHz": {"r²SCAN": -6.62, "LAK": -6.96, "HSE06": -6.54}, "η": {"r²SCAN": 0.31, "LAK": 0.28, "HSE06": 0.31}}, {"nucleus": "¹¹⁵In of atom 41", "is": "a metal with a share of the trapped electrons", "neighbours": "O at 2.14, 2.19, 2.22 and 2.32 Å; nearest metal In at 2.96 Å", "from_the_defect_Å": 2.68, "in_the_perfect_film": "O at 2.00, 2.04, 2.07, 2.14 and 2.23 Å; nearest metal In at 3.18 Å", "moved_from_there_Å": 0.57, "s_electrons_gained_in_r²SCAN": 0.13, "in_the_perfect_film_in_r²SCAN": {"C_Q_MHz": 241, "η": 0.11}, "C_Q_MHz": {"r²SCAN": 269, "LAK": 275, "HSE06": 282}, "η": {"r²SCAN": 0.83, "LAK": 0.93, "HSE06": 0.86}}, {"nucleus": "¹¹⁵In of atom 17", "is": "a metal with a share of the trapped electrons", "neighbours": "O at 2.15, 2.15, 2.20, 2.28 and 2.33 Å; nearest metal In at 2.96 Å", "from_the_defect_Å": 3.13, "in_the_perfect_film": "O at 2.01, 2.08, 2.10, 2.15, 2.32 and 2.37 Å; nearest metal Ga at 3.25 Å", "moved_from_there_Å": 0.4, "s_electrons_gained_in_r²SCAN": 0.05, "in_the_perfect_film_in_r²SCAN": {"C_Q_MHz": -248, "η": 0.44}, "C_Q_MHz": {"r²SCAN": -113, "LAK": -131, "HSE06": -123}, "η": {"r²SCAN": 0.16, "LAK": 0.14, "HSE06": 0.16}}], "other_atoms_within_4_Å": {"columns": "the atom (and its neighbours), its distance from the defect in Å, C_Q in MHz in the perfect film in r²SCAN, the same here in r²SCAN, LAK and HSE06, and η here in r²SCAN", "rows": ["O 172 (In3Ga) 2.19 2.39 -1.09 -1.00 -1.17 0.76", "O 113 (In4) 2.36 2.76 2.39 2.13 2.61 0.84", "Ga 63 (6 O) 2.41 12.3 19.8 20.3 20.3 0.51", "In 22 (6 O) 2.63 -254 -239 -239 -253 0.41", "In 48 (6 O) 2.79 127 144 144 151 0.40", "O 127 (In4) 2.79 1.96 -2.22 -2.11 -2.32 0.47", "O 118 (In3Ga) 2.82 1.61 -1.96 -1.86 -2.00 0.90", "O 103 (In4) 2.84 2.49 3.42 3.27 3.58 0.59", "In 5 (5 O) 2.86 -373 385 382 404 0.65", "In 11 (6 O) 2.97 145 233 232 243 0.95", "O 91 (In3Ga) 3.04 -2.35 -2.74 -2.59 -2.89 0.32", "O 133 (In3) 3.26 -4.82 4.85 4.46 5.10 0.95", "O 104 (In4) 3.37 -2.01 -2.23 -2.14 -2.39 0.88", "In 13 (5 O) 3.57 307 315 312 330 0.61", "In 39 (6 O) 3.58 -104 150 148 156 0.66", "O 164 (In2Ga, was In2Ga2) 3.59 1.06 3.81 3.61 3.93 0.74", "O 124 (In2Ga) 3.70 4.12 4.90 4.58 5.13 0.13", "O 74 (Ga3, was Ga4) 3.72 1.29 3.19 3.04 3.33 0.31", "Ga 67 (4 O, was 5 O) 3.92 -14.2 19.4 19.6 20.1 0.91"]}, "run_times": ["r²SCAN ground state, with core levels and field gradients, in VASP, 2 runs (180 to 181 atoms): 497 to 853 s each on 16 vCPUs (AMD EPYC, Intel Xeon).", "LAK ground state, with core levels and field gradients, in VASP (181 atoms): 824 s on 16 vCPUs (AMD EPYC).", "HSE06 ground state, with core levels and field gradients, in VASP (181 atoms): 2,170 s on 16 vCPUs (Intel Xeon)."]}